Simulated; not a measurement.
{"material": "amorphous In₇₃Ga₁₀Zn₉Sn₈ oxide", "family": "amorphous oxide semiconductors", "design": {"base": "In", "second": "Ga", "second_percent": 10, "third": "Sn", "third_percent": 8, "fourth": "Zn", "fourth_percent": 9}, "nominal_atomic_percent": {"Ga": 4.01, "In": 29.26, "O": 59.92, "Sn": 3.21, "Zn": 3.61}, "method": "One cell of this glass, which learned potentials quenched from the melt and DFT then relaxed. One cell's values scatter about the glass's. Springs kept the hot anions from pairing. So fast a quench leaves more disorder than a real glass has, and the composition may really crystallise or unmix. VASP then calculated the cells in r²SCAN+rVV10 at one k-point, without spin. A cell counts as relaxed if no force is over 0.15 eV/Å. A learned potential proposes how the ions follow a strain or a field, and directions in which it slides are pinned. That can leave one cell's modulus a fifth too high. The moduli are Voigt's averages, an upper bound. Neighbours are counted within 1.32 times the cation's usual distance to its three nearest anions, and their means are over the cations. The mean bond length averages each kind of bond's median. The formation energy is from the elements' crystals and molecules, whose runs had their own cutoff and k-meshes, with no correction. The electrons' responses are plain r²SCAN's. ε∞ is from our DFT code, by perturbation theory on a 3×3×3 mesh, with the cells as VASP had relaxed them. The ions' part of κ is VASP's, with Born charges from a finite field at one k-point. The spectrum is VASP's, of independent electrons on a 3×3×3 mesh, with the empty bands raised by HSE06's shift. Tauc's line is fitted where α is 30,000 to 200,000 per cm, and no gap is given where it ends well below the cells' lowest transitions. The index is at 633 nm, from our DFT code's ε∞, with that spectrum's dispersion.", "check_against_measurements": {"summary": "Against measurements on dense films and bulk glasses of oxides and oxynitrides, this method's mean error, and its root-mean-square error in a change, were: density 1% low and 5% (45 cases); Young's modulus 18% low and 21% (29 cases); index 1% high and 3% (34 cases); dielectric constant κ 3% low and 37% (76 cases); Tauc gap 13% low and 23% (31 cases, and 1 with no value). Over amorphous materials of all sorts, they were 1% high and 2% for 50 bond lengths, and 1% high and 13% for 53 coordination numbers. No formation energy or thermal conductivity was compared. Those cases had ε∞ from VASP's finite field at one k-point, so the index and κ with our DFT code's ε∞ haven't been compared with measurements.", "properties": {"density": {"bar": "met", "least_change_taken_as_resolved": "12%"}, "Young's modulus": {"bar": "missed, with an error in a change of 21% (23% among films), against a bar of 11% and 64% for predicting no change", "least_change_taken_as_resolved": "26%"}, "refractive index": {"bar": "missed, with an error in a change of 4.1% among films, against a bar of 3.5% and 19% for predicting no change", "least_change_taken_as_resolved": "7%"}, "dielectric constant κ": {"bar": "missed, with an error in a change of 37% (45% among films), against a bar of 15% and 90% for predicting no change", "least_change_taken_as_resolved": "57%"}, "mean bond length": {"bar": "missed, with an error in a change of 2.7% among films, against a bar of 2% and 22% for predicting no change", "least_change_taken_as_resolved": "4%"}, "mean coordination number": {"bar": "missed, with an error in a change of 13% (15% among films), against a bar of 10% and 69% for predicting no change", "least_change_taken_as_resolved": "17%"}}}, "atoms_in_the_cell": {"Ga": 4, "In": 30, "O": 61, "Sn": 3, "Zn": 4}, "density_g_per_cm3": 6.757, "youngs_modulus_gpa": 114.268, "mean_coordination": 5.585, "mean_bond_length_angstrom": 2.122, "formation_energy_ev_per_atom": -1.804, "static_dielectric_constant": 16.726, "refractive_index": 2.184, "bulk_modulus_gpa": 110.01, "shear_modulus_gpa": 43.059, "electronic_dielectric_constant": 4.471, "hse06_gap_between_levels_at_gamma_ev": 2.204, "failures": [], "structure_from_the_learned_potential": {"cubic_cell_side_angstrom": 10.945, "positions_angstrom": {"Ga": [[7.229, 9.753, 3.957], [1.601, 10.9, 1.9], [3.309, 5.343, 9.087], [7.704, 8.368, 7.764]], "In": [[0.707, 4.978, 10.874], [3.191, 3.371, 1.47], [4.868, 10.067, 6.857], [7.792, 6.51, 4.996], [0.07, 5.549, 3.012], [8.509, 6.298, 10.684], [1.672, 0.141, 6.905], [10.832, 0.654, 10.13], [8.161, 9.419, 0.55], [7.269, 4.187, 7.558], [1.994, 5.571, 5.87], [7.29, 1.225, 1.705], [10.189, 10.714, 3.63], [8.875, 3.209, 10.399], [10.304, 6.16, 8.049], [4.181, 2.554, 7.347], [4.414, 0.414, 4.046], [5.152, 4.122, 4.042], [2.047, 2.436, 4.684], [5.928, 6.59, 2.068], [2.213, 8.1, 8.648], [9.473, 0.134, 6.639], [4.683, 9.607, 1.417], [5.633, 3.877, 10.722], [0.999, 3.173, 7.885], [3.525, 0.624, 9.883], [3.34, 7.82, 4.06], [5.641, 7.966, 9.871], [7.08, 0.825, 8.846], [10.15, 3.416, 5.226]], "O": [[1.438, 4.995, 8.892], [4.008, 7.623, 2.103], [7.726, 7.983, 9.574], [0.983, 6.595, 1.505], [3.169, 10.375, 2.617], [5.116, 0.793, 8.156], [4.167, 9.378, 5.041], [5.786, 8.348, 7.643], [1.177, 4.321, 4.301], [10.925, 0.003, 8.115], [8.196, 3.934, 5.649], [6.411, 5.863, 0.028], [9.746, 3.813, 3.201], [2.471, 1.698, 8.414], [9.547, 1.578, 0.787], [3.83, 7.062, 9.758], [8.093, 1.76, 7.2], [4.526, 9.825, 10.351], [6.911, 5.359, 3.459], [0.645, 7.649, 7.256], [4.705, 4.188, 8.72], [7.96, 10.161, 7.78], [1.167, 3.682, 1.533], [9.128, 7.667, 1.264], [9.638, 4.752, 0.663], [10.596, 6.801, 10.016], [8.717, 5.018, 8.887], [2.966, 5.01, 0.029], [7.29, 3.191, 0.957], [5.673, 3.122, 5.954], [6.329, 8.38, 0.947], [0.439, 10.046, 5.435], [1.747, 0.612, 0.199], [0.384, 9.543, 2.22], [7.038, 2.938, 9.291], [1.416, 7.232, 4.593], [9.799, 6.673, 4.358], [10.024, 9.759, 10.617], [0.824, 1.203, 3.128], [5.878, 10.769, 2.666], [4.8, 4.639, 2.02], [6.681, 8.004, 3.926], [8.97, 7.44, 6.782], [3.321, 0.986, 5.773], [4.086, 5.942, 4.843], [8.96, 9.502, 4.995], [0.521, 1.961, 6.14], [10.679, 2.673, 9.469], [2.689, 3.67, 6.442], [6.362, 0.099, 5.257], [3.734, 2.482, 3.441], [3.154, 6.474, 7.419], [9.203, 1.332, 4.793], [4.357, 2.192, 0.178], [0.018, 4.755, 6.671], [1.83, 8.475, 10.687], [6.655, 5.978, 6.685], [7.162, 0.184, 10.807], [8.366, 10.465, 2.54], [3.002, 9.84, 7.909], [6.773, 2.471, 3.465]], "Sn": [[0.038, 8.236, 0.604], [10.644, 8.139, 5.503], [7.311, 1.992, 5.332]], "Zn": [[2.878, 6.934, 0.648], [7.944, 3.98, 2.604], [4.898, 6.593, 6.632], [10.685, 2.521, 2.003]]}}, "structure_relaxed_by_dft": {"cubic_cell_side_angstrom": 10.933, "positions_angstrom": {"Ga": [[7.217, 9.735, 3.948], [1.604, 10.886, 1.9], [3.316, 5.339, 9.059], [7.7, 8.352, 7.75]], "In": [[0.705, 4.942, 10.848], [3.182, 3.351, 1.475], [4.862, 10.059, 6.852], [7.787, 6.482, 4.99], [0.067, 5.534, 2.995], [8.503, 6.291, 10.68], [1.665, 0.143, 6.904], [10.816, 0.663, 10.134], [8.157, 9.402, 0.551], [7.234, 4.19, 7.556], [1.994, 5.57, 5.86], [7.273, 1.224, 1.699], [10.173, 10.704, 3.62], [8.854, 3.214, 10.385], [10.289, 6.156, 8.042], [4.173, 2.552, 7.337], [4.415, 0.414, 4.046], [5.141, 4.118, 4.036], [2.041, 2.435, 4.677], [5.922, 6.585, 2.07], [2.215, 8.089, 8.644], [9.466, 0.136, 6.626], [4.673, 9.593, 1.409], [5.615, 3.879, 10.712], [0.992, 3.173, 7.876], [3.529, 0.621, 9.862], [3.331, 7.818, 4.047], [5.64, 7.955, 9.858], [7.079, 0.825, 8.833], [10.128, 3.414, 5.225]], "O": [[1.437, 5.009, 8.863], [4.002, 7.611, 2.096], [7.731, 7.978, 9.568], [0.995, 6.572, 1.497], [3.169, 10.352, 2.629], [5.113, 0.796, 8.148], [4.177, 9.362, 5.038], [5.777, 8.337, 7.637], [1.184, 4.323, 4.288], [10.902, 0.038, 8.123], [8.177, 3.946, 5.648], [6.406, 5.858, 0.023], [9.73, 3.807, 3.204], [2.465, 1.703, 8.41], [9.519, 1.572, 0.78], [3.835, 7.046, 9.758], [8.099, 1.767, 7.191], [4.523, 9.809, 10.327], [6.898, 5.345, 3.456], [0.64, 7.651, 7.249], [4.726, 4.189, 8.688], [7.951, 10.15, 7.763], [1.162, 3.673, 1.538], [9.126, 7.651, 1.279], [9.628, 4.743, 0.679], [10.584, 6.789, 10.008], [8.697, 5.011, 8.882], [2.972, 4.959, 0.009], [7.269, 3.19, 0.953], [5.664, 3.116, 5.951], [6.326, 8.369, 0.953], [0.432, 10.041, 5.439], [1.756, 0.622, 0.197], [0.388, 9.519, 2.229], [7.022, 2.929, 9.277], [1.408, 7.238, 4.583], [9.786, 6.657, 4.339], [10.026, 9.746, 10.615], [0.823, 1.203, 3.13], [5.868, 10.758, 2.657], [4.778, 4.647, 2.016], [6.664, 7.979, 3.917], [8.964, 7.418, 6.767], [3.317, 0.985, 5.772], [4.071, 5.935, 4.83], [8.945, 9.482, 4.987], [0.511, 1.952, 6.134], [10.697, 2.712, 9.501], [2.679, 3.665, 6.435], [6.36, 0.1, 5.254], [3.73, 2.469, 3.435], [3.15, 6.484, 7.4], [9.189, 1.337, 4.776], [4.357, 2.181, 0.175], [0.012, 4.75, 6.662], [1.838, 8.462, 10.678], [6.641, 5.979, 6.682], [7.16, 0.182, 10.789], [8.36, 10.458, 2.53], [2.996, 9.836, 7.909], [6.75, 2.467, 3.456]], "Sn": [[0.05, 8.217, 0.609], [10.632, 8.126, 5.489], [7.301, 1.995, 5.321]], "Zn": [[2.883, 6.891, 0.657], [7.937, 3.979, 2.588], [4.893, 6.622, 6.608], [10.662, 2.512, 2.003]]}}, "run_times": ["r²SCAN response to a field in our DFT code, 4 runs (102 to 103 atoms): 33 to 35 s each on one H100."]}